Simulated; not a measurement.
{"formula": "Mg3RuGa2", "space_group": "Immm", "property": "plasma frequency and Fermi velocity", "method": {"name": "r²SCAN", "program": "The DFT code and BoltzTraP2 26.3.1", "known_error": "In our tests on 28 metals, its plasma frequencies missed the measured ones by 13% in the median and were mostly too high, most of all in the magnets Fe and FeSn, at 1.7 and 2.6 times the measured."}, "notes": ["BoltzTraP2 interpolated the bands from 955 irreducible k-points. The sums over the Fermi surface are at 300 K, without spin–orbit coupling. The plasma frequency is Drude's, unscreened. All electrons are taken to have one mean free path λ, which isn't calculated. Correlations that make electrons heavier are left out."], "values": {"plasma_frequency_eV": 4.81, "rms_fermi_velocity_1e5_m_per_s": 6.65, "resistivity_times_mean_free_path_1e-16_ohm_m2": 15.4, "lowest_plasma_frequency_eV": 3.75, "highest_plasma_frequency_eV": 6.02, "resistivity_times_mean_free_path_along_best_axis_1e-16_ohm_m2": 10.5, "resistivity_times_mean_free_path_along_worst_axis_1e-16_ohm_m2": 21.0}, "structure": {"cell": {"a": 3.275, "b": 4.374, "c": 14.832}, "sites": [["Mg", "2a", 0, 0, 0], ["Mg", "4j", 0.5, 0, 0.1832], ["Ru", "2c", 0.5, 0.5, 0], ["Ga", "4j", 0.5, 0, 0.371]], "relaxed_in": "r²SCAN", "starting_structure": "a calculated one from the Alexandria database"}, "ground_state": {"method": "r²SCAN", "program": "dft", "energy_above_hull_meV_per_atom": 37, "magnetic_order": "none"}, "notes_on_the_results": {"notes": ["The plasma frequency is 6.02 eV along b, 4.38 along a and 3.75 along c, with a root mean square of 4.81. On their own k-mesh, these sums have 0.35 states per eV and atom at the Fermi level.", "The resistivity times λ is 10.5 × 10⁻¹⁶ Ω m² along b, 19.3 along a and 21.0 along c, with a harmonic mean of 15.4."]}, "run_times": {"this_property": ["r²SCAN single point with band energies (6 atoms, 405 k-points, bands at 142 k-points): 12 s on 4 vCPUs (AMD EPYC).", "r²SCAN single point with band energies, 4 runs (6 atoms, 405 k-points): from 7 s (bands at 320 k-points) to 10 s (bands at 955 k-points) on 16 vCPUs (AMD EPYC), summing to 33 s.", "BoltzTraP2, band interpolation and Boltzmann transport, 3 runs (6 atoms, 4 bands): from 11 s (312 irreducible k-points) to 12 s (955 irreducible k-points) on 4 vCPUs (Intel Xeon), summing to 35 s.", "Together these used 12 vCPU-minutes."]}}